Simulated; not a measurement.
{"property": "hyperfine couplings of a paramagnetic defect, as ESR and ENDOR would see them", "host": "germanium", "formula": "Ge", "defect": "Al on a site of Ge next to N on a site of Ge", "symbol": "Al_Ge–N_Ge", "charge": -1, "spin_S": "1/2", "method": "Every coupling is calculated by DFT, and not measured, in the plane-wave PAW program VASP 6.6.1 (a patched build), with the tensors as in Szász, Hornos, Marsman and Gali (Phys. Rev. B 88, 075202). Each is under its method's name: the screened hybrid HSE06; DD-PBE0, an unscreened hybrid with a share of 1/ε∞ = 0.065 of exact exchange (with ε∞ from HSE06 in our DFT code); the meta-GGA r²SCAN; or the GGA PBEsol. With less exact exchange a trapped carrier tends to spread further. The cell has 216 sites, on the measured lattice (at 298 K, doi:10.1107/S0021889875010965), with one mean-value k-point, a cutoff of 400 eV and the PAW files Al_GW, Ge_GW and N. The starting structure and the spin came from an earlier search over sites, shapes and spins, in r²SCAN and HSE06 in our DFT code. HSE06 relaxed it at that spin, aiming at forces under 0.05 eV/Å. Each method was then made self-consistent at that one structure and spin, from HSE06's orbitals. To show the one k-point's error, which is probably smaller in the hybrids, PBEsol was also run on a 2×2×2 Monkhorst–Pack mesh. The contact term includes VASP's perturbative term for the core's polarisation at N, which VASP finds with a GGA's potential in every method. It leaves out the frozen core's polarisation at Al and Ge. No quadrupole coupling is given for Ge, as the field gradient there depends too much on the PAW file or on spin–orbit coupling. The calculation is scalar-relativistic, with no spin–orbit coupling, and so has no g shift and no orbital term. It has no vibrations either. Nuclear spins, moments and abundances are from EasySpin's table, after Stone (IAEA INDC(NDS)-0658 and 0650).", "lab_check": "For nuclei other than transition-metal guests' own, the method passed its check against 73 measured couplings of 45 centres: HSE06's median error in a coupling's size was 7%, with 65 within 30%. DD-PBE0's was 7%, r²SCAN's 10% and PBEsol's 19%. HSE06's median error in 16 measured quadrupole couplings' sizes was 8%, and 58 of 71 centres had the point group of their source's model. Signs weren't checked, and many of the measured values were read from abstracts or from others' tables. Another 8 measured centres have no finished calculation.", "known_error": "In tests in HSE06 on a few centres, the largest coupling of the atom with the most spin changed by up to 7% in a cell twice as large (5 centres, in SiC, AlN, Si₃N₄ and HfO₂), by up to 3% with a higher cutoff and finer grids (9 centres), and by under 1% when relaxed further (10). In the first two of those tests, weaker couplings changed by up to 11% and 6%. All of those were at the Γ point. For five more centres in smaller cells of InGaZnO₄, In₂O₃ and ZnO, three of them at a mean-value point, the higher cutoff and finer grids changed none by over 4%. In narrower gaps the spin reaches further, and the errors are larger: for Se⁺ in Si, in PBEsol, 512 sites on a mesh changed the nearest Si's coupling by about 20%, and a weaker one by over a factor of two. Each PAW file was tested on a few small radicals or free ions, against all-electron X2C in PySCF in the same functional, with the coupling's operator by our own code. Each isotope below has VASP's error in a for the worst test with s-like spin, and for the worst with pure p or d spin, whose a comes from polarisation alone, where there was such a test. Those errors are percentages of the all-electron HSE06 value, and a positive one lies on the side away from zero. With p or d spin, much of r²SCAN's and PBEsol's difference from HSE06 in a is this error in the core's treatment, so b and the atoms' spins compare the functionals more fairly. The field gradients weren't tested in that way. Quadrupole couplings of B, Zn, Ga, Ge and In may be somewhat off. Searching 61 defects again, with three times the random moves, found a lower state at 7 of their 183 stable charges (4%).", "definitions": "Couplings are for H = S·A·I, with the state's whole spin S, and include the sign of the isotope's magnetic moment. The isotropic part a is the contact term. The axial part b is half of the dipolar principal value of largest size, so an axial tensor has a + 2b along its axis and a − b across it. At g = 2, 28.0 MHz splits a line by 1 mT. Vzz is the electric field gradient's principal value of largest size, and η is |Vxx − Vyy|/|Vzz|. In the methods other than HSE06, b and Vzz are from the principal values whose axes lie nearest to HSE06's. An atom's spin is the net spin, in electrons, of all the space that is nearer to it than to any other atom, so a vacancy's is shared among its neighbours. The parts by angular momentum are those within its PAW sphere, which misses much of a diffuse orbital and can take in some of a neighbour's. Places are in Å from the defect's middle. They and the axes are in the Cartesian frame of the primitive cell below. A small v is a vacancy.", "notes": ["In the search this charge was never the lowest, at any Fermi level in the gap, so it would be seen only out of equilibrium, as after light or irradiation.", "The quadrupole coupling of Al may be somewhat too small, through its PAW file."], "structure_in_HSE06": {"in_words": "One N lies 0.48 Å from a 4-fold site of Ge, with 1 Al at 1.90 Å and 2 Ge at 1.94 to 1.95 Å. One Al lies 0.52 Å from a 4-fold site of Ge, with 1 N at 1.90 Å and 3 Ge at 2.49 to 2.54 Å. Those two atoms are 1.90 Å apart.", "atoms_as_element_x_y_z_spin": ["N 0.47 0.68 0.47 0.14", "Al -0.47 -0.68 -0.47 0.01", "Ge -0.55 1.66 1.81 0.01", "Ge 1.82 1.65 -0.55 0.01", "Ge -2.07 0.33 -2.07 0.00", "Ge 0.69 -2.35 -1.99 0.00", "Ge -1.99 -2.36 0.68 0.00", "Ge 2.07 -1.07 2.07 0.42"]}, "spin_on_all_atoms_by_element": {"HSE06": {"Al": 0.01, "Ge": 0.85, "N": 0.14}, "DD-PBE0": {"Al": 0.01, "Ge": 0.86, "N": 0.13}, "r²SCAN": {"Al": 0.01, "Ge": 0.85, "N": 0.14}, "PBEsol": {"Al": 0.01, "Ge": 0.88, "N": 0.11}, "PBEsol on the mesh": {"Al": 0.01, "Ge": 0.86, "N": 0.12}}, "isotopes": {"¹⁴N": {"I": "1", "γ/2π_MHz/T": 3.078, "Q_barn": 0.02044, "natural_abundance_percent": 99.632, "tests_on_radicals": {"with s-like spin": {"all_electron_a_in_HSE06_MHz": 127, "VASP's_error_percent": {"HSE06": 2, "r²SCAN": 13, "PBEsol": 5}}, "with pure p spin": {"all_electron_a_in_HSE06_MHz": 26.2, "VASP's_error_percent": {"HSE06": 6, "r²SCAN": 67, "PBEsol": 22}}, "VASP's_error_in_b_in_HSE06_percent": 3}}, "²⁷Al": {"I": "5/2", "γ/2π_MHz/T": 11.103, "Q_barn": 0.1466, "natural_abundance_percent": 100.0, "tests_on_radicals": {"with s-like spin": {"all_electron_a_in_HSE06_MHz": 640, "VASP's_error_percent": {"HSE06": -1, "r²SCAN": -5, "PBEsol": 0}}, "with pure p spin": {"all_electron_a_in_HSE06_MHz": -118, "VASP's_error_percent": {"HSE06": 4, "r²SCAN": 11, "PBEsol": -4}}, "VASP's_error_in_b_in_HSE06_percent": 0}}, "⁷³Ge": {"I": "9/2", "γ/2π_MHz/T": -1.49, "Q_barn": -0.19, "natural_abundance_percent": 7.73, "tests_on_radicals": {"with s-like spin": {"all_electron_a_in_HSE06_MHz": -209, "VASP's_error_percent": {"HSE06": 1, "r²SCAN": -2, "PBEsol": 1}}, "with pure p spin": {"all_electron_a_in_HSE06_MHz": -60.2, "VASP's_error_percent": {"HSE06": -3, "r²SCAN": -14, "PBEsol": 0}}, "VASP's_error_in_b_in_HSE06_percent": 1}}}, "about_the_shells": "No symmetry was imposed on the runs. The approximate point group has those of the crystal's operations that keep the nearby atoms within 0.07 Å (0.2 Å in a flexible network, if its bonds match), and the main spins and their couplings within 15%, in HSE06 or on a mesh if one was run. Spins and tensors are averaged over it, since the supercell and its k-point often have less symmetry than the defect. Where they split like nuclei by more than that, the group found is too low. A shell is the nuclei of one element that lie about as far from the defect's middle and whose principal values match within about 5% of the largest, by symmetry or by chance. Its values are their mean, and its place, neighbours and axis are those of one of them. Only the defect's own atoms, those with the most spin and the most strongly coupled are given, and none that lies nearly as close to the defect's image in the next cell. The values are for one frozen structure, whose spin can be gathered on fewer atoms than ESR finds. A real centre that hops or tunnels between like distortions shows their average, and one on another of the host's sites may differ.", "approximate_point_group": "Cs", "shells": [{"nucleus": "¹⁴N", "count": 1, "role": "the defect's own", "place_Å": "0.47 0.68 0.47", "from_the_nearest_atom_with_the_most_spin_Å": 2.87, "neighbours": "1 Al at 1.90 Å and 2 Ge at 1.94 to 1.95 Å", "spin_on_each_atom": {"HSE06": 0.137, "DD-PBE0": 0.126, "r²SCAN": 0.139, "PBEsol": 0.107, "PBEsol on the mesh": 0.123}, "spin_in_its_sphere_in_HSE06": {"s": 0.018, "p": 0.081}, "isotropic_a_MHz": {"HSE06": 52.7, "DD-PBE0": 48.6, "r²SCAN": 55.7, "PBEsol": 44.9, "PBEsol on the mesh": 46.2}, "core's_part_of_a_in_HSE06_MHz": -5.25, "axial_b_MHz": {"HSE06": 5.72, "DD-PBE0": 4.99, "r²SCAN": 5.75, "PBEsol": 3.82, "PBEsol on the mesh": 4.75}, "principal_values_in_HSE06_MHz": [64.1, 47.0, 47.0], "axis_of_b_in_HSE06": "0.58 -0.56 0.58", "quadrupole_coupling_eQVzz/h_MHz": {"HSE06": -2.71, "DD-PBE0": -2.43, "r²SCAN": -2.56, "PBEsol": -2.24, "PBEsol on the mesh": -2.17}, "η_in_HSE06": 0.97}, {"nucleus": "²⁷Al", "count": 1, "role": "the defect's own", "place_Å": "-0.47 -0.68 -0.47", "from_the_nearest_atom_with_the_most_spin_Å": 3.61, "neighbours": "1 N at 1.90 Å and 3 Ge at 2.49 to 2.54 Å", "spin_on_each_atom": {"HSE06": 0.009, "DD-PBE0": 0.012, "r²SCAN": 0.009, "PBEsol": 0.014, "PBEsol on the mesh": 0.013}, "spin_in_its_sphere_in_HSE06": {"s": -0.001}, "isotropic_a_MHz": {"PBEsol": 0.12, "PBEsol on the mesh": -2.45}, "axial_b_MHz": {"HSE06": 0.72, "DD-PBE0": 0.79, "r²SCAN": 0.77, "PBEsol": 0.77, "PBEsol on the mesh": 0.8}, "principal_values_in_HSE06_MHz": [-7.51, -7.01, -5.11], "axis_of_b_in_HSE06": "0.33 0.88 0.33", "quadrupole_coupling_eQVzz/h_MHz": {"HSE06": -6.38, "DD-PBE0": -6.22, "r²SCAN": -5.98, "PBEsol": -6.43, "PBEsol on the mesh": -6.23}, "η_in_HSE06": 0.41}, {"nucleus": "⁷³Ge", "count": 1, "role": "the one with the most spin in HSE06", "place_Å": "2.07 -1.07 2.07", "neighbours": "3 Ge at 2.45 to 2.46 Å", "spin_on_each_atom": {"HSE06": 0.421, "DD-PBE0": 0.351, "r²SCAN": 0.4, "PBEsol": 0.284, "PBEsol on the mesh": 0.301}, "spin_in_its_sphere_in_HSE06": {"s": 0.057, "p": 0.19, "d": -0.001}, "isotropic_a_MHz": {"HSE06": -200, "DD-PBE0": -161, "r²SCAN": -184, "PBEsol": -130, "PBEsol on the mesh": -138}, "axial_b_MHz": {"HSE06": -19.5, "DD-PBE0": -16.3, "r²SCAN": -19.0, "PBEsol": -13.1, "PBEsol on the mesh": -13.9}, "principal_values_in_HSE06_MHz": [-239, -181, -181], "axis_of_b_in_HSE06": "-0.57 0.59 -0.57"}, {"nucleus": "⁷³Ge", "count": 1, "place_Å": "4.94 -1.09 4.94", "from_the_nearest_atom_with_the_most_spin_Å": 4.06, "neighbours": "4 Ge at 2.45 Å", "spin_on_each_atom": {"HSE06": 0.032, "DD-PBE0": 0.031, "r²SCAN": 0.031, "PBEsol": 0.028, "PBEsol on the mesh": 0.029}, "spin_in_its_sphere_in_HSE06": {"s": 0.004, "p": 0.013, "d": 0.001}, "isotropic_a_MHz": {"HSE06": -15.7, "DD-PBE0": -15.2, "r²SCAN": -16.0, "PBEsol": -14.4, "PBEsol on the mesh": -11.9}, "axial_b_MHz": {"HSE06": -1.64, "DD-PBE0": -1.49, "r²SCAN": -1.67, "PBEsol": -1.32, "PBEsol on the mesh": -1.38}, "principal_values_in_HSE06_MHz": [-19.0, -14.3, -13.8], "axis_of_b_in_HSE06": "-0.54 0.65 -0.54"}, {"nucleus": "⁷³Ge", "count": 2, "place_Å": "2.12 -3.91 4.95", "from_the_nearest_atom_with_the_most_spin_Å": 4.05, "neighbours": "4 Ge at 2.45 Å", "spin_on_each_atom": {"HSE06": 0.036, "DD-PBE0": 0.035, "r²SCAN": 0.035, "PBEsol": 0.032, "PBEsol on the mesh": 0.032}, "spin_in_its_sphere_in_HSE06": {"s": 0.004, "p": 0.016, "d": 0.001}, "isotropic_a_MHz": {"HSE06": -15.2, "DD-PBE0": -13.2, "r²SCAN": -15.0, "PBEsol": -11.4, "PBEsol on the mesh": -13.4}, "axial_b_MHz": {"HSE06": -1.91, "DD-PBE0": -1.78, "r²SCAN": -1.95, "PBEsol": -1.63, "PBEsol on the mesh": -1.58}, "principal_values_in_HSE06_MHz": [-19.0, -13.5, -13.0], "axis_of_b_in_HSE06": "0.61 -0.57 0.54"}, {"nucleus": "⁷³Ge", "count": 1, "place_Å": "6.36 0.33 6.36", "from_the_nearest_atom_with_the_most_spin_Å": 6.22, "neighbours": "4 Ge at 2.45 Å", "spin_on_each_atom": {"HSE06": 0.019, "DD-PBE0": 0.019, "r²SCAN": 0.019, "PBEsol": 0.018, "PBEsol on the mesh": 0.018}, "spin_in_its_sphere_in_HSE06": {"s": 0.003, "p": 0.008}, "isotropic_a_MHz": {"HSE06": -10.3, "DD-PBE0": -11.7, "r²SCAN": -11.2, "PBEsol": -12.5, "PBEsol on the mesh": -10.6}, "axial_b_MHz": {"HSE06": -0.93, "DD-PBE0": -0.87, "r²SCAN": -0.95, "PBEsol": -0.75, "PBEsol on the mesh": -0.83}, "principal_values_in_HSE06_MHz": [-12.2, -9.55, -9.26], "axis_of_b_in_HSE06": "0.54 0.65 0.54"}, {"nucleus": "⁷³Ge", "count": 2, "place_Å": "0.70 -5.32 6.36", "from_the_nearest_atom_with_the_most_spin_Å": 6.2, "neighbours": "4 Ge at 2.45 Å", "spin_on_each_atom": {"HSE06": 0.021, "DD-PBE0": 0.021, "r²SCAN": 0.021, "PBEsol": 0.019, "PBEsol on the mesh": 0.02}, "spin_in_its_sphere_in_HSE06": {"s": 0.003, "p": 0.009}, "isotropic_a_MHz": {"HSE06": -9.56, "DD-PBE0": -10.1, "r²SCAN": -10.2, "PBEsol": -10.4, "PBEsol on the mesh": -11.5}, "axial_b_MHz": {"HSE06": -1.08, "DD-PBE0": -1.03, "r²SCAN": -1.12, "PBEsol": -0.89, "PBEsol on the mesh": -0.93}, "principal_values_in_HSE06_MHz": [-11.7, -8.6, -8.34], "axis_of_b_in_HSE06": "0.60 0.53 -0.60"}, {"nucleus": "⁷³Ge", "count": 2, "place_Å": "3.52 -2.51 0.71", "from_the_nearest_atom_with_the_most_spin_Å": 2.45, "neighbours": "4 Ge at 2.44 to 2.45 Å", "spin_on_each_atom": {"HSE06": 0.047, "DD-PBE0": 0.044, "r²SCAN": 0.042, "PBEsol": 0.039, "PBEsol on the mesh": 0.041}, "spin_in_its_sphere_in_HSE06": {"s": 0.002, "p": 0.014, "d": 0.004}, "isotropic_a_MHz": {"HSE06": -5.68, "DD-PBE0": -5.05, "r²SCAN": -6.7, "PBEsol": -4.54, "PBEsol on the mesh": -4.9}, "axial_b_MHz": {"HSE06": -2.0, "DD-PBE0": -1.81, "r²SCAN": -1.91, "PBEsol": -1.56, "PBEsol on the mesh": -1.6}, "principal_values_in_HSE06_MHz": [-9.67, -4.14, -3.21], "axis_of_b_in_HSE06": "0.62 -0.55 -0.56"}], "agreement_between_methods": {"about": "Each is against HSE06. The overlap is 1 − Σ|s − s′|/Σ(|s| + |s′|) over all atoms, and is 1 where their spins are the same. The counts and the mean are over the shells above that have a principal value of 5 MHz or more in HSE06, and the mean is of the changes' sizes, in the principal value whose axis lies nearest to that of HSE06's largest.", "DD-PBE0": {"overlap_of_the_atoms'_spins": 0.91, "shells_with_the_same_sign_of_a": "8 of 8", "same_strongest_shell": true, "mean_change_in_the_largest_principal_value_percent": 13}, "r²SCAN": {"overlap_of_the_atoms'_spins": 0.96, "shells_with_the_same_sign_of_a": "8 of 8", "same_strongest_shell": true, "mean_change_in_the_largest_principal_value_percent": 7}, "PBEsol": {"overlap_of_the_atoms'_spins": 0.8, "shells_with_the_same_sign_of_a": "7 of 8", "same_strongest_shell": true, "mean_change_in_the_largest_principal_value_percent": 26}}, "host_crystal": {"space_group": "Fd-3m", "primitive_cell_Å": ["0.0000 2.8289 -2.8289", "-2.8285 -2.8288 0.0000", "0.0000 2.8289 2.8289"], "supercell_matrix": [[3, 6, 3], [3, 0, 3], [3, 0, -3]], "nearest_image_Å": 17}, "run_times": ["a rough start in PBEsol or PBEsol+U, an HSE06 relaxation, and the couplings in HSE06 and then in the three other methods, and in PBEsol on a mesh, in VASP (216 atoms): 16,624 s on 32 vCPUs (AMD EPYC)."]}